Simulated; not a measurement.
{"material": "amorphous SiO₂/largely crystalline HfO₂ with an oxide layer of 50% Al and 50% Be, at 3.6×10¹⁴ cations/cm²", "family": "thinner and thicker dipole layers between amorphous silica and largely crystalline hafnia", "design": {"dopant": "Be", "codopant": "Al", "share": 50, "cations": 4}, "added_cations_1e14_per_cm2": {"Al": 1.81, "Be": 1.81}, "method": "Learned potentials made this structure. NEP89 quenched the two films, and PET-MAD relaxed them, and then, with every mass set to 25 u, melted the middle of the stack at 5000 K, held it at 3200 K for 4.5 ps, cooled it to 1400 K in 9 ps and then to 100 K, and relaxed it. r²SCAN at 500 eV (PAW, Γ point, dipole correction) then relaxed it for up to 12 steps, towards 0.12 eV/Å. Atoms tagged 0 stayed where the potentials put them, and those tagged 2 moved as one body. The undoped stacks' and crystalline oxides' values were calculated beforehand in the DFT code, with the same PAW files. A threshold shift is the vacuum step of a blank, which is the same stack with a layer of HfO₂, less this stack's. The blank's layer has as many cations as this one. What HSE06 adds to the blank is taken from a blank with eight. No cell was tested for whether bonds still join the silica to the hafnia.", "check_against_measurements": "At this dose the method failed its check. With La, Al and Y, mean shifts from the blank were 0.165 V off, where predicting no shift gives 0.166, though the three came out in the measured order. From the stack with no layer, which wasn't the check's zero, they were 0.05 V off. The measured values were interpolated or scaled from other doses, and the other elements and quantities are unchecked at this one. Measured with Al alone, in other stacks: +40 mV for each 10¹⁴/cm² (Suarez-Segovia et al., IEEE Electron Device Letters), and +0.12 V for 0.56 nm of its oxide (Zheng et al., IEEE Transactions on Electron Devices, 2022). No measured shift was compared for Be.", "limits": "There is no silicon channel, gate metal or fixed charge, and the layer was put at the interface by hand. The potentials have no explicit long-range electrostatics. PET-MAD's energies favour large dipoles more than r²SCAN's do, so it probably exaggerates differences between layers. The slab's free faces can set its gap. The melt's height is fixed by an assumed volume for each oxide, which the added thickness mostly repeats.", "note": "This is one small glass. Its step scatters from glass to glass by 0.6 to 1.2 V, depending on the layer, so only the mean of many is a prediction. A state's shares are as the DFT code divides it among the atoms, and another division would give other shares.", "zero_of_the_shifts": "The blank only adds HfO₂ to HfO₂, which should shift nothing, yet its vacuum step lies 0.21 ± 0.05 V from that of the stack with no layer, for an unknown cause. So the zero of these shifts is unsure by about that much, and those from the blank were mostly more negative than the measured ones.", "threshold_shift_of_all_cells_V": {"mean": 0.135, "standard_error": 0.071, "cells": 126, "mean_from_the_stack_with_no_layer": 0.341}, "r2SCAN": {"vacuum_step_hafnia_less_silica_eV": -0.342, "slab_gap_eV": 4.255, "highest_filled_state_shares": {"O": 0.93, "Si": 0.0, "Hf": 0.04, "Be": 0.02, "Al": 0.0}, "lowest_empty_state_shares": {"O": 0.67, "Si": 0.29, "Hf": 0.03, "Be": 0.0, "Al": 0.01}, "threshold_shift_V": -0.987, "largest_force_left_eV_per_angstrom": 0.06, "dopants": {"Al": {"effective_coordination_number": 3.85, "oxygen_bond_angstrom": 1.778, "share_of_its_oxygens_on_Si": 0.38, "share_of_its_oxygens_on_Hf": 0.62}, "Be": {"effective_coordination_number": 3.29, "oxygen_bond_angstrom": 1.608, "share_of_its_oxygens_on_Si": 0.29, "share_of_its_oxygens_on_Hf": 0.86}}, "Si_O_Si_bridges": 45, "oxygens_on_one_Si": 5, "O_O_bonds": 0}, "structure_from_the_learned_potentials": {"cell_angstrom": [10.5, 10.5, 27.0], "elements": "O Si O O Si O O O Si O O O Si Si O O Si O O Si Si Si O O O O O O O Si Si O O Si O Si Si O Si O O O O O O O Si O O Si O Si O Si O Si O O O Si O O O Si O O Si Si O O O O O O Hf O O Hf O Hf O Hf O O Hf O O O O O O Hf O O Hf Hf O O Hf O Hf O O O O O O Hf Hf Hf O Hf O Hf Hf O Hf O O O O Hf O O O Hf Hf O O Hf O O O Hf O O Hf O O O Hf O O O O O O O O Be Al Al Be", "tags": "111010011110011110000000011011011100110100001000111110100110100100001011222122221211212122112121111122112111112221121122112212211222121112221221111111111", "positions_angstrom": [[0.554, 8.696, 12.525], [9.935, 9.806, 13.082], [6.004, 6.2, 8.972], [5.727, 4.44, 7.212], [4.437, 8.406, 11.575], [9.86, 3.636, 5.813], [4.069, 10.345, 7.551], [3.756, 8.282, 17.16], [0.698, 1.714, 11.723], [6.826, 3.835, 9.536], [6.449, 0.327, 13.743], [3.89, 1.062, 5.209], [5.192, 7.603, 5.997], [6.228, 1.146, 10.744], [0.686, 5.131, 10.188], [3.14, 5.88, 9.124], [1.517, 6.176, 9.274], [2.062, 2.992, 5.561], [9.553, 6.292, 5.971], [6.739, 4.906, 8.37], [4.602, 10.347, 6.006], [10.162, 10.208, 6.438], [0.714, 2.523, 7.749], [4.682, 3.587, 5.124], [3.867, 2.398, 7.467], [8.391, 9.204, 13.055], [2.176, 1.25, 12.157], [0.279, 1.008, 5.641], [8.882, 2.257, 8.96], [8.85, 8.976, 9.091], [3.622, 2.554, 5.848], [1.397, 7.578, 10.173], [4.93, 1.601, 11.72], [6.859, 9.629, 12.715], [6.201, 0.14, 6.174], [4.479, 6.776, 8.84], [1.441, 7.592, 11.797], [0.594, 1.475, 10.132], [4.22, 1.172, 8.493], [3.213, 1.208, 9.748], [7.399, 4.626, 5.236], [4.439, 8.884, 5.299], [8.222, 4.952, 7.684], [5.248, 6.187, 5.202], [5.697, 1.212, 9.209], [1.017, 6.368, 7.678], [5.783, 4.693, 5.62], [9.318, 7.638, 8.306], [1.32, 6.052, 12.413], [10.41, 4.651, 11.698], [3.764, 9.842, 11.488], [3.466, 0.892, 11.323], [10.07, 0.765, 12.354], [8.778, 4.847, 6.137], [6.641, 10.157, 11.17], [7.301, 9.563, 6.676], [8.658, 9.953, 5.897], [0.687, 3.272, 12.091], [3.126, 7.574, 12.232], [10.303, 7.266, 7.062], [7.468, 2.065, 11.151], [10.142, 0.188, 7.993], [4.367, 7.405, 7.367], [8.143, 3.12, 10.13], [7.586, 9.566, 8.279], [0.325, 8.695, 6.408], [10.347, 1.604, 8.76], [0.586, 2.57, 6.133], [9.068, 4.162, 10.85], [6.732, 8.081, 6.274], [9.284, 9.324, 10.493], [4.576, 7.859, 10.07], [8.737, 9.368, 19.861], [5.238, 6.645, 20.06], [1.738, 8.119, 21.446], [5.32, 5.711, 16.395], [3.479, 1.723, 21.87], [10.484, 0.283, 20.34], [5.231, 4.116, 19.864], [10.484, 5.532, 20.347], [1.689, 5.04, 16.285], [5.24, 8.118, 21.451], [4.265, 4.761, 12.67], [3.915, 1.324, 14.128], [6.985, 0.281, 20.347], [10.244, 2.58, 17.688], [6.983, 1.721, 21.875], [6.92, 2.958, 17.129], [10.488, 9.414, 21.813], [1.735, 6.644, 20.058], [5.334, 0.664, 16.362], [8.739, 3.876, 17.729], [1.734, 1.395, 20.054], [4.37, 3.465, 15.783], [8.732, 2.868, 21.451], [0.079, 0.973, 16.097], [3.5, 0.048, 18.29], [3.549, 6.215, 14.616], [7.106, 1.643, 15.474], [9.619, 5.028, 13.094], [1.732, 2.867, 21.447], [6.991, 9.414, 21.823], [10.355, 10.189, 14.584], [8.506, 0.351, 16.276], [3.487, 6.975, 21.87], [3.407, 2.76, 17.88], [3.518, 5.349, 18.232], [5.046, 3.994, 17.655], [3.415, 1.546, 15.939], [1.961, 9.269, 17.718], [10.484, 1.72, 21.871], [3.485, 5.532, 20.345], [8.736, 6.645, 20.059], [5.247, 4.627, 14.387], [1.571, 3.695, 17.641], [8.734, 1.398, 20.058], [7.304, 6.424, 16.473], [8.964, 5.11, 16.152], [3.49, 9.417, 21.822], [10.489, 6.972, 21.874], [1.522, 2.414, 15.941], [8.541, 9.376, 17.666], [5.243, 9.365, 19.865], [5.235, 1.394, 20.061], [7.137, 5.359, 18.189], [8.738, 8.118, 21.448], [6.984, 5.53, 20.348], [10.421, 5.283, 18.254], [10.493, 10.226, 17.931], [3.484, 0.281, 20.344], [6.975, 4.163, 21.825], [1.741, 9.366, 19.86], [6.991, 10.484, 18.352], [5.232, 2.869, 21.45], [6.738, 8.356, 16.894], [8.784, 2.728, 15.029], [5.256, 9.647, 17.658], [8.726, 4.117, 19.867], [6.989, 6.971, 21.876], [1.732, 4.116, 19.864], [3.084, 6.416, 16.538], [10.477, 4.163, 21.821], [3.48, 4.166, 21.822], [7.14, 5.43, 14.559], [9.111, 7.488, 17.163], [1.293, 7.448, 17.15], [5.716, 8.387, 12.601], [6.146, 2.802, 14.031], [1.938, 10.478, 16.17], [5.263, 1.558, 13.445], [8.725, 4.459, 14.465], [3.015, 5.875, 13.012], [10.441, 6.616, 17.344]]}, "structure_after_r2SCAN": {"cell_angstrom": [10.5, 10.5, 27.0], "elements": "O Si O O Si O O O Si O O O Si Si O O Si O O Si Si Si O O O O O O O Si Si O O Si O Si Si O Si O O O O O O O Si O O Si O Si O Si O Si O O O Si O O O Si O O Si Si O O O O O O Hf O O Hf O Hf O Hf O O Hf O O O O O O Hf O O Hf Hf O O Hf O Hf O O O O O O Hf Hf Hf O Hf O Hf Hf O Hf O O O O Hf O O O Hf Hf O O Hf O O O Hf O O Hf O O O Hf O O O O O O O O Be Al Al Be", "tags": "111010011110011110000000011011011100110100001000111110100110100100001011222122221211212122112121111122112111112221121122112212211222121112221221111111111", "positions_angstrom": [[0.582, 8.589, 12.442], [9.945, 9.682, 12.975], [6.005, 6.2, 8.974], [5.727, 4.44, 7.212], [4.42, 8.336, 11.553], [9.86, 3.636, 5.813], [4.069, 10.345, 7.551], [3.753, 7.994, 17.051], [0.698, 1.643, 11.706], [6.823, 3.827, 9.529], [6.486, 0.165, 13.636], [3.89, 1.062, 5.209], [5.192, 7.603, 5.997], [6.245, 1.086, 10.69], [0.712, 5.051, 10.129], [3.165, 5.838, 9.098], [1.539, 6.116, 9.244], [2.062, 2.992, 5.561], [9.553, 6.292, 5.971], [6.739, 4.906, 8.37], [4.602, 10.347, 6.006], [10.162, 10.208, 6.438], [0.714, 2.523, 7.749], [4.682, 3.587, 5.124], [3.867, 2.398, 7.467], [8.413, 9.056, 12.907], [2.172, 1.194, 12.144], [0.279, 1.008, 5.641], [8.876, 2.243, 8.925], [8.865, 8.989, 9.078], [3.622, 2.554, 5.848], [1.416, 7.512, 10.133], [4.96, 1.498, 11.681], [6.888, 9.499, 12.589], [6.201, 0.14, 6.174], [4.479, 6.776, 8.84], [1.473, 7.482, 11.749], [0.602, 1.421, 10.114], [4.22, 1.172, 8.493], [3.238, 1.132, 9.761], [7.399, 4.626, 5.236], [4.439, 8.884, 5.299], [8.222, 4.952, 7.684], [5.248, 6.187, 5.202], [5.716, 1.222, 9.158], [1.017, 6.368, 7.678], [5.783, 4.693, 5.62], [9.318, 7.638, 8.306], [1.326, 5.935, 12.342], [10.432, 4.589, 11.659], [3.718, 9.755, 11.539], [3.476, 0.815, 11.346], [10.077, 0.682, 12.33], [8.778, 4.847, 6.137], [6.65, 10.076, 11.061], [7.301, 9.563, 6.676], [8.658, 9.953, 5.897], [0.691, 3.202, 12.049], [3.15, 7.427, 12.172], [10.303, 7.266, 7.062], [7.482, 2.006, 11.106], [10.142, 0.188, 7.993], [4.367, 7.405, 7.367], [8.136, 3.093, 10.105], [7.586, 9.566, 8.279], [0.325, 8.695, 6.408], [10.347, 1.604, 8.76], [0.586, 2.57, 6.133], [9.081, 4.135, 10.795], [6.732, 8.081, 6.274], [9.347, 9.355, 10.458], [4.553, 7.887, 10.02], [8.736, 9.046, 19.724], [5.236, 6.323, 19.924], [1.737, 7.797, 21.31], [5.311, 5.428, 16.282], [3.478, 1.402, 21.733], [10.483, -0.039, 20.203], [5.23, 3.794, 19.727], [10.483, 5.21, 20.21], [1.695, 4.767, 16.135], [5.239, 7.797, 21.314], [4.245, 4.551, 12.55], [3.941, 1.049, 14.014], [6.984, -0.041, 20.211], [10.252, 2.324, 17.557], [6.982, 1.399, 21.738], [6.922, 2.7, 17.028], [10.486, 9.092, 21.677], [1.734, 6.323, 19.922], [5.353, 0.407, 16.25], [8.754, 3.627, 17.601], [1.733, 1.073, 19.918], [4.342, 3.216, 15.655], [8.73, 2.546, 21.314], [0.114, 0.721, 16.027], [3.503, -0.238, 18.145], [3.569, 6.02, 14.505], [7.14, 1.418, 15.382], [9.629, 4.946, 13.047], [1.731, 2.545, 21.311], [6.99, 9.093, 21.687], [10.343, 9.979, 14.492], [8.524, 0.133, 16.178], [3.486, 6.653, 21.733], [3.431, 2.458, 17.753], [3.487, 5.036, 18.096], [5.048, 3.699, 17.53], [3.431, 1.264, 15.836], [1.965, 8.98, 17.588], [10.483, 1.398, 21.734], [3.484, 5.21, 20.208], [8.735, 6.324, 19.923], [5.23, 4.401, 14.281], [1.598, 3.438, 17.51], [8.733, 1.076, 19.921], [7.288, 6.175, 16.36], [8.951, 4.891, 16.039], [3.488, 9.095, 21.685], [10.488, 6.651, 21.738], [1.548, 2.149, 15.828], [8.546, 9.109, 17.533], [5.242, 9.044, 19.728], [5.234, 1.072, 19.924], [7.138, 5.09, 18.064], [8.737, 7.797, 21.311], [6.984, 5.208, 20.212], [10.426, 5.009, 18.11], [10.501, 9.944, 17.814], [3.484, -0.041, 20.208], [6.974, 3.841, 21.688], [1.74, 9.044, 19.724], [6.988, 10.189, 18.218], [5.23, 2.547, 21.313], [6.739, 8.101, 16.732], [8.762, 2.548, 14.906], [5.259, 9.37, 17.523], [8.725, 3.796, 19.73], [6.988, 6.649, 21.739], [1.731, 3.794, 19.728], [3.084, 6.142, 16.429], [10.476, 3.841, 21.684], [3.479, 3.844, 21.685], [7.121, 5.222, 14.431], [9.108, 7.224, 17.054], [1.285, 7.169, 17.018], [5.744, 8.272, 12.503], [6.146, 2.604, 13.956], [1.949, 10.204, 16.047], [5.296, 1.366, 13.397], [8.713, 4.278, 14.361], [3.033, 5.696, 12.911], [10.433, 6.346, 17.197]]}, "run_times": ["melt and quench of 2 cells with the learned potential PET-MAD, 64 runs (153 atoms): 2,022 to 5,559 s each on 4 vCPUs (AMD EPYC, Intel Xeon).", "r²SCAN relaxation, 128 runs (153 atoms): 87 to 717 s each on 16 vCPUs (AMD EPYC, Intel Xeon).", "HSE06 single point, 4 runs (153 atoms): 352 to 826 s each on 16 vCPUs (AMD EPYC, Intel Xeon)."]}